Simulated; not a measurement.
{"material": "ZrSe₂ on HfNBr", "family": "stacked monolayers of unlike semiconductors", "design": {"first": "HfNBr", "second": "ZrSe2"}, "what": "The band offsets of one monolayer on another. The barrier for an electron is the second sheet's conduction edge less the first's, and for a hole the first's valence edge less the second's. Where a sheet's two faces are of different elements, the one named last faces the other sheet. A polar sheet's free structure may be given either way up. No sheet's stability was tested. Structures are Cartesian, in Å.", "method": "Each free sheet is relaxed in r²SCAN+rVV10 within its structure type, after a rough relaxation in PBEsol. Its band edges against the vacuum are HSE06's, with r²SCAN's shift by spin–orbit coupling. A slightly strained common cell, relaxed in r²SCAN+rVV10, adds the dipole that joining makes. It stands for a twisted or incommensurate stack, on which the spacing and binding depend. The sheets' mixing of states and screening of each other are left out, as are excitons, and an alloy is one ordered cell. All is in VASP, without spin polarisation.", "check_against_measurements": {"summary": "No barrier for electrons was scored against a measurement in this family. Five between dichalcogenides of Mo, W or Pt were missed by 0.07 eV on average (Baranowski 2017, Li 2021, Catanzaro 2023, Zhao 2024, Zhang 2025). The one that was found for another sheet, from MoS₂ into BN, is converted from two measurements for holes that disagree (Xing 2020, Huberich 2026), and the calculation is 1.3 eV under their mean. The barrier for holes failed its check, mostly through doubtful measurements that it missed by up to 2.8 eV, as from WSe₂ into SnS₂ (Zribi 2019). It was 0.4 to 0.5 eV too small into BN from three dichalcogenides (Ulstrup 2019, Sushko 2020, Magorrian 2022), and 0.4 too large from MoSe₂ into PbI₂ (Xiao 2020). From WS₂ into GaS it is 0.97 eV, against 0.58 for stoichiometric GaS and 0.92 for a sulphur-poor film (Lu 2021). The least change below is a guess from those misses. No binding energy was checked.", "properties": {"barrier for electrons": {"bar": "unchecked", "least_change_taken_as_resolved": "0.6 eV"}}, "failed": {"barrier for holes": "an error in a change of 1.12 eV, against a bar of 0.35 and 1.07 for predicting no change, mostly through three doubtful measurements among nine"}}, "first": {"name": "HfNBr", "formula": "HfNBr", "structure_type": "like β-ZrNCl", "edges_against_the_facing_vacuum_eV": {"r2SCAN": {"valence": -6.532, "conduction": -4.19}, "HSE06": {"valence": -6.974, "conduction": -3.95}, "HSE06_with_spin_orbit_shift": {"valence": -6.949, "conduction": -3.977}}, "edges_in_this_cell's_zone": ["0.17 Å⁻¹ from Γ", "K"], "gap_eV": 2.972, "least_direct_gap_eV": 3.448, "vacuum_rise_from_far_to_facing_side_eV": 0.0, "before_relaxing": {"symbols": ["Br", "Hf", "N", "N", "Hf", "Br"], "cell": [[3.62, 0.0, 0.0], [-1.81, 3.135012, 0.0], [0.0, 0.0, 20.620879]], "positions": [[1.81, 1.045004, 7.0], [0.0, 0.0, 9.010439], [-0.0, 2.090008, 9.460439], [0.0, 0.0, 11.160439], [-0.0, 2.090008, 11.610439], [1.81, 1.045004, 13.620879]]}, "relaxed": {"symbols": ["Br", "Hf", "N", "N", "Hf", "Br"], "cell": [[3.603052, 0.0, 0.0], [-1.801526, 3.120334, 0.0], [0.0, 0.0, 20.526347]], "positions": [[1.801526, 1.040111, 7.0], [0.0, -0.0, 8.972012], [0.0, 2.080223, 9.402258], [0.0, -0.0, 11.124088], [0.0, 2.080223, 11.554334], [1.801526, 1.040111, 13.526347]]}}, "second": {"name": "ZrSe2", "formula": "ZrSe2", "structure_type": "octahedra, like CdI₂", "edges_against_the_facing_vacuum_eV": {"r2SCAN": {"valence": -5.984, "conduction": -5.126}, "HSE06": {"valence": -6.212, "conduction": -4.981}, "HSE06_with_spin_orbit_shift": {"valence": -6.053, "conduction": -4.978}}, "edges_in_this_cell's_zone": ["Γ", "M"], "gap_eV": 1.075, "least_direct_gap_eV": 1.757, "vacuum_rise_from_far_to_facing_side_eV": -0.0, "before_relaxing": {"symbols": ["Se", "Zr", "Se"], "cell": [[3.8896, 0.0, 0.0], [-1.9448, 3.368492, 0.0], [0.0, 0.0, 17.069465]], "positions": [[0.0, 2.245662, 7.0], [0.0, 0.0, 8.534733], [1.9448, 1.122831, 10.069465]]}, "relaxed": {"symbols": ["Se", "Zr", "Se"], "cell": [[3.796468, 0.0, 0.0], [-1.898234, 3.287837, 0.0], [0.0, 0.0, 17.132523]], "positions": [[-0.0, 2.191892, 7.0], [-0.0, 0.0, 8.566262], [1.898234, 1.095946, 10.132523]]}}, "alignment": "type I, with both carriers lowest in ZrSe₂", "barriers_from_first_into_second_eV": {"electron": -0.898, "hole": -0.999}, "stack": {"principal_strains": [[0.0062, 0.0062], [-0.0061, -0.0061]], "spacing_A": 3.459, "rigid_binding_meV_per_A2": 13.56, "rise_of_second_sheet_by_the_dipole_eV": 0.103, "before_relaxing": {"symbols": ["Br", "Hf", "N", "N", "Hf", "Br", "Br", "Hf", "N", "N", "Hf", "Br", "Br", "Hf", "N", "N", "Hf", "Br", "Br", "Hf", "N", "N", "Hf", "Br", "Br", "Hf", "N", "N", "Hf", "Br", "Br", "Hf", "N", "N", "Hf", "Br", "Br", "Hf", "N", "N", "Hf", "Br", "Br", "Hf", "N", "N", "Hf", "Br", "Br", "Hf", "N", "N", "Hf", "Br", "Br", "Hf", "N", "N", "Hf", "Br", "Br", "Hf", "N", "N", "Hf", "Br", "Br", "Hf", "N", "N", "Hf", "Br", "Br", "Hf", "N", "N", "Hf", "Br", "Se", "Zr", "Se", "Se", "Zr", "Se", "Se", "Zr", "Se", "Se", "Zr", "Se", "Se", "Zr", "Se", "Se", "Zr", "Se", "Se", "Zr", "Se", "Se", "Zr", "Se", "Se", "Zr", "Se", "Se", "Zr", "Se", "Se", "Zr", "Se", "Se", "Zr", "Se"], "cell": [[13.071415, 0.0, 0.0], [-6.535707, 11.320177, 0.0], [0.0, 0.0, 26.97087]], "positions": [[-3.519227, 8.417567, 7.0], [-3.01648, 10.449394, 8.972012], [-1.50824, 8.998089, 9.402258], [-3.01648, 10.449394, 11.124088], [-1.50824, 8.998089, 11.554334], [-3.519227, 8.417567, 13.526347], [-0.0, 7.546785, 7.0], [0.502747, 9.578611, 8.972012], [2.010987, 8.127306, 9.402258], [0.502747, 9.578611, 11.124088], [2.010987, 8.127306, 11.554334], [-0.0, 7.546785, 13.526347], [3.519227, 6.676002, 7.0], [4.021974, 8.707828, 8.972012], [5.530214, 7.256523, 9.402258], [4.021974, 8.707828, 11.124088], [5.530214, 7.256523, 11.554334], [3.519227, 6.676002, 13.526347], [7.038454, 5.805219, 7.0], [7.541201, 7.837045, 8.972012], [9.049441, 6.38574, 9.402258], [7.541201, 7.837045, 11.124088], [9.049441, 6.38574, 11.554334], [7.038454, 5.805219, 13.526347], [-2.513734, 4.934436, 7.0], [-2.010987, 6.966263, 8.972012], [-0.502747, 5.514958, 9.402258], [-2.010987, 6.966263, 11.124088], [-0.502747, 5.514958, 11.554334], [-2.513734, 4.934436, 13.526347], [1.005493, 4.063653, 7.0], [1.50824, 6.09548, 8.972012], [3.016481, 4.644175, 9.402258], [1.50824, 6.09548, 11.124088], [3.016481, 4.644175, 11.554334], [1.005493, 4.063653, 13.526347], [4.52472, 3.192871, 7.0], [5.027467, 5.224697, 8.972012], [6.535708, 3.773392, 9.402258], [5.027467, 5.224697, 11.124088], [6.535708, 3.773392, 11.554334], [4.52472, 3.192871, 13.526347], [8.043947, 2.322088, 7.0], [8.546694, 4.353914, 8.972012], [10.054935, 2.902609, 9.402258], [8.546694, 4.353914, 11.124088], [10.054935, 2.902609, 11.554334], [8.043947, 2.322088, 13.526347], [11.563174, 1.451305, 7.0], [-1.005493, 3.483131, 8.972012], [0.502747, 2.031826, 9.402258], [-1.005493, 3.483131, 11.124088], [0.502747, 2.031826, 11.554334], [11.563174, 1.451305, 13.526347], [2.010987, 0.580522, 7.0], [2.513734, 2.612348, 8.972012], [4.021974, 1.161044, 9.402258], [2.513734, 2.612348, 11.124088], [4.021974, 1.161044, 11.554334], [2.010987, 0.580522, 13.526347], [-1.005494, 11.029916, 7.0], [6.032961, 1.741566, 8.972012], [7.541201, 0.290261, 9.402258], [6.032961, 1.741566, 11.124088], [7.541201, 0.290261, 11.554334], [-1.005494, 11.029916, 13.526347], [2.513733, 10.159133, 7.0], [9.552188, 0.870783, 8.972012], [4.524721, 10.739655, 9.402258], [9.552188, 0.870783, 11.124088], [4.524721, 10.739655, 11.554334], [2.513733, 10.159133, 13.526347], [6.03296, 9.28835, 7.0], [0.0, 0.0, 8.972012], [-5.027467, 9.868872, 9.402258], [0.0, 0.0, 11.124088], [-5.027467, 9.868872, 11.554334], [6.03296, 9.28835, 13.526347], [9.024276, 0.169999, 19.97087], [10.113561, 2.056696, 18.404608], [7.934992, 2.056696, 16.838347], [5.756422, 5.830088, 19.97087], [6.845707, 7.716784, 18.404608], [4.667138, 7.716784, 16.838347], [5.756422, 2.056696, 19.97087], [6.845707, 3.943392, 18.404608], [4.667138, 3.943392, 16.838347], [-0.779285, 9.60348, 19.97087], [6.845707, 0.17, 18.404608], [4.667138, 0.17, 16.838347], [2.488569, 7.716784, 19.97087], [3.577854, 9.603481, 18.404608], [1.399284, 9.60348, 16.838347], [2.488569, 3.943392, 19.97087], [3.577854, 5.830088, 18.404608], [1.399284, 5.830088, 16.838347], [2.488569, 0.169999, 19.97087], [3.577854, 2.056696, 18.404608], [1.399284, 2.056696, 16.838347], [-0.779285, 5.830088, 19.97087], [0.31, 7.716784, 18.404608], [-1.868569, 7.716784, 16.838347], [-0.779285, 2.056696, 19.97087], [0.31, 3.943392, 18.404608], [-1.868569, 3.943392, 16.838347], [5.756422, 9.60348, 19.97087], [0.31, 0.17, 18.404608], [11.202845, 0.17, 16.838347], [-4.047139, 7.716784, 19.97087], [-2.957854, 9.603481, 18.404608], [-5.136423, 9.60348, 16.838347], [9.024276, 3.943392, 19.97087], [-2.957854, 5.830088, 18.404608], [7.934992, 5.830088, 16.838347]]}, "relaxed": {"symbols": ["Br", "Hf", "N", "N", "Hf", "Br", "Br", "Hf", "N", "N", "Hf", "Br", "Br", "Hf", "N", "N", "Hf", "Br", "Br", "Hf", "N", "N", "Hf", "Br", "Br", "Hf", "N", "N", "Hf", "Br", "Br", "Hf", "N", "N", "Hf", "Br", "Br", "Hf", "N", "N", "Hf", "Br", "Br", "Hf", "N", "N", "Hf", "Br", "Br", "Hf", "N", "N", "Hf", "Br", "Br", "Hf", "N", "N", "Hf", "Br", "Br", "Hf", "N", "N", "Hf", "Br", "Br", "Hf", "N", "N", "Hf", "Br", "Br", "Hf", "N", "N", "Hf", "Br", "Se", "Zr", "Se", "Se", "Zr", "Se", "Se", "Zr", "Se", "Se", "Zr", "Se", "Se", "Zr", "Se", "Se", "Zr", "Se", "Se", "Zr", "Se", "Se", "Zr", "Se", "Se", "Zr", "Se", "Se", "Zr", "Se", "Se", "Zr", "Se", "Se", "Zr", "Se"], "cell": [[13.071415, 0.0, 0.0], [-6.535707, 11.320177, 0.0], [0.0, 0.0, 27.119627]], "positions": [[-3.519406, 8.417915, 7.000338], [-3.016915, 10.448998, 8.968638], [-1.508103, 8.998397, 9.393549], [-3.016802, 10.448605, 11.114158], [-1.508096, 8.997601, 11.538003], [-3.521377, 8.417953, 13.511503], [-0.000266, 7.546729, 7.000569], [0.502595, 9.578198, 8.968169], [2.010967, 8.126623, 9.393595], [0.503419, 9.57713, 11.11274], [2.010659, 8.126879, 11.538205], [0.002059, 7.547507, 13.511907], [3.519372, 6.676159, 7.000521], [4.021685, 8.707759, 8.968576], [5.529968, 7.25667, 9.393959], [4.021804, 8.707425, 11.114239], [5.529468, 7.256376, 11.538033], [3.516716, 6.672579, 13.508725], [7.038341, 5.805365, 7.0], [7.540871, 7.837323, 8.968735], [9.049457, 6.385631, 9.393429], [7.540947, 7.837793, 11.114321], [9.049407, 6.385994, 11.537182], [7.029478, 5.804797, 13.49874], [-2.513968, 4.933847, 7.000553], [-2.011155, 6.966363, 8.968305], [-0.50332, 5.51515, 9.393637], [-2.010581, 6.967031, 11.113313], [-0.502813, 5.515247, 11.538239], [-2.518933, 4.940369, 13.503309], [1.004815, 4.063487, 7.000284], [1.507879, 6.095447, 8.968224], [3.016247, 4.644369, 9.393525], [1.507305, 6.09537, 11.113356], [3.01562, 4.644212, 11.537279], [1.003424, 4.061838, 13.511015], [4.524158, 3.19296, 7.000008], [5.026957, 5.225156, 8.968055], [6.535368, 3.773448, 9.39169], [5.025999, 5.224655, 11.112309], [6.535127, 3.773446, 11.533932], [4.523324, 3.18419, 13.4959], [8.043738, 2.321783, 7.00007], [8.546684, 4.354062, 8.967959], [10.055047, 2.902627, 9.393538], [8.546353, 4.355099, 11.111693], [10.055012, 2.903082, 11.535751], [8.045027, 2.326008, 13.488438], [11.562692, 1.451402, 7.000769], [-1.005397, 3.483343, 8.968381], [0.502087, 2.032049, 9.393637], [-1.005274, 3.48402, 11.113746], [0.502324, 2.032055, 11.538637], [11.564721, 1.457477, 13.506429], [2.010931, 0.580598, 7.000747], [2.513106, 2.612248, 8.96847], [4.021168, 1.160733, 9.393608], [2.512052, 2.612176, 11.113513], [4.021587, 1.160687, 11.536546], [2.013027, 0.576122, 13.510449], [-1.006268, 11.030107, 7.000647], [6.032254, 1.741318, 8.967921], [7.540593, 0.290164, 9.393067], [6.032468, 1.741034, 11.111439], [7.541172, 0.289767, 11.535127], [-0.998717, 11.026548, 13.499528], [2.513748, 10.158749, 7.000327], [9.552341, 0.870549, 8.968356], [4.524415, 10.739127, 9.393542], [9.553152, 0.870249, 11.112837], [4.52468, 10.739484, 11.538348], [2.520279, 10.162741, 13.504988], [6.03265, 9.288027, 7.00074], [-0.000143, -0.000107, 8.968489], [-5.027467, 9.868811, 9.393794], [-5.7e-05, -3e-06, 11.113142], [-5.027709, 9.868856, 11.539524], [6.031417, 9.289184, 13.512941], [9.024384, 0.168323, 20.11938], [10.117072, 2.057026, 18.541148], [7.933485, 2.053919, 16.977598], [5.756685, 5.831866, 20.119432], [6.847351, 7.719111, 18.538663], [4.669688, 7.71874, 16.959189], [5.755788, 2.056424, 20.119627], [6.847093, 3.94456, 18.543248], [4.668754, 3.950097, 16.971445], [-0.779718, 9.602836, 20.118944], [6.845838, 0.168207, 18.541865], [4.661134, 0.1738, 16.967918], [2.489108, 7.716255, 20.118768], [3.579041, 9.603201, 18.539355], [1.393919, 9.600946, 16.962755], [2.488103, 3.94413, 20.118926], [3.578191, 5.831948, 18.540357], [1.399864, 5.831991, 16.95779], [2.486963, 0.1701, 20.118797], [3.578743, 2.058011, 18.540702], [1.398292, 2.058926, 16.958825], [-0.779006, 5.830182, 20.118865], [0.311421, 7.717141, 18.540048], [-1.868384, 7.716308, 16.958275], [-0.778228, 2.055293, 20.118762], [0.312684, 3.943653, 18.540111], [-1.865195, 3.937687, 16.963848], [5.757619, 9.603345, 20.118335], [0.31156, 0.169856, 18.537412], [11.201185, 0.16453, 16.96185], [-4.046075, 7.717384, 20.118691], [-2.957356, 9.602392, 18.539065], [-5.135651, 9.604389, 16.955875], [9.026239, 3.943426, 20.119417], [-2.95511, 5.830141, 18.540528], [7.941607, 5.830047, 16.969374]]}}, "run_times": ["r²SCAN+rVV10 relaxation of a free sheet in VASP, on 9×9 k-points (6 atoms): 407 s on 16 vCPUs (AMD EPYC).", "r²SCAN and HSE06 bands of a free sheet in VASP, on 18×18 k-points (6 atoms): 1,938 s on 16 vCPUs (AMD EPYC).", "r²SCAN bands of a free sheet with spin–orbit coupling in VASP, on 36×36 k-points (6 atoms): 774 s on 16 vCPUs (AMD EPYC).", "r²SCAN+rVV10 relaxation of a free sheet in VASP, on 8×8 k-points (3 atoms): 303 s on 16 vCPUs (Intel Xeon).", "r²SCAN and HSE06 bands of a free sheet in VASP, on 12×12 k-points (3 atoms): 206 s on 16 vCPUs (AMD EPYC).", "r²SCAN bands of a free sheet with spin–orbit coupling in VASP, on 24×24 k-points (3 atoms): 168 s on 16 vCPUs (AMD EPYC).", "r²SCAN+rVV10 search for the stack's spacing in VASP, on 2×2 k-points (114 atoms): 1,700 s on 60 vCPUs (Intel Xeon).", "r²SCAN+rVV10 relaxation of the stack in VASP, on 2×2 k-points (114 atoms): 1,755 s on 60 vCPUs (Intel Xeon).", "r²SCAN+rVV10 energy and dipole of the stack in VASP, on 2×2 k-points (114 atoms): 2,438 s on 60 vCPUs (Intel Xeon).", "r²SCAN+rVV10 energy and dipole of the stack's lower sheet in VASP, on 2×2 k-points (78 atoms): 981 s on 60 vCPUs (Intel Xeon).", "r²SCAN+rVV10 energy and dipole of the stack's upper sheet in VASP, on 2×2 k-points (36 atoms): 2,866 s on 60 vCPUs (AMD EPYC)."]}